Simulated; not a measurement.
{"formula": "C13H17BCl2N2", "space_group": "Cc", "property": "band gap under pressure", "method": {"name": "r²SCAN+rVV10, from cells of slightly less and more volume with the shape and atoms relaxed, at 0 K", "program": "dft", "known_error": "In our tests of r²SCAN on nine mostly stiff crystals without moments, the gap's dE/d ln V was on average 1.0 eV from the measured one and its dE/dP 7 meV per GPa, though a soft crystal's error per GPa can be many times that."}, "notes": ["Its molecules, chains or layers are only weakly bound to one another, so the modulus, and any slope per GPa, is rough.", "The remaining notes are on the crystal's structure and ground state.", "In a crystal of molecules, the gap in r²SCAN+rVV10 was typically 35 to 45% narrower than by G₀W₀ in our tests."], "caution": "Some of these results are doubtful; see the notes after them.", "structure": {"cell": {"a": 14.963, "b": 7.358, "c": 13.061, "beta": 109.73}, "sites": [["C", "4a", 0, 0.0086, 0], ["C", "4a", 0.0026, 0.1334, 0.6966], ["C", "4a", 0.0186, 0.478, 0.971], ["C", "4a", 0.0774, 0.0404, 0.0939], ["C", "4a", 0.0804, 0.0279, 0.695], ["C", "4a", 0.091, 0.3931, 0.4619], ["C", "4a", 0.1518, 0.1744, 0.3839], ["C", "4a", 0.1777, 0.3478, 0.5337], ["C", "4a", 0.229, 0.4138, 0.645], ["C", "4a", 0.3081, 0.1401, 0.5351], ["C", "4a", 0.4229, 0.4077, 0.0042], ["C", "4a", 0.4249, 0.335, 0.1034], ["C", "4a", 0.4923, 0.1925, 0.7754], ["H", "4a", 0.0006, 0.2342, 0.2073], ["H", "4a", 0.0099, 0.363, 0.9156], ["H", "4a", 0.0029, 0.1922, 0.7728], ["H", "4a", 0.0393, 0.4242, 0.0533], ["H", "4a", 0.1366, 0.1194, 0.0877], ["H", "4a", 0.1904, 0.4745, 0.1656], ["H", "4a", 0.2368, 0.3061, 0.7052], ["H", "4a", 0.2997, 0.464, 0.6526], ["H", "4a", 0.3153, 0.0987, 0.6176], ["H", "4a", 0.3175, 0.0232, 0.4897], ["H", "4a", 0.3607, 0.2437, 0.5364], ["H", "4a", 0.3619, 0.3843, 0.9316], ["H", "4a", 0.3655, 0.2545, 0.1079], ["H", "4a", 0.4306, 0.2444, 0.7929], ["H", "4a", 0.4496, 0.0438, 0.952], ["H", "4a", 0.4814, 0.0484, 0.7556], ["H", "4a", 0.5004, 0.4374, 0.423], ["B", "4a", 0.1661, 0.0151, 0.3054], ["N", "4a", 0.0773, 0.2874, 0.3702], ["N", "4a", 0.2136, 0.2147, 0.4838], ["Cl", "4a", 0.1907, 0.2036, 0.8912], ["Cl", "4a", 0.2785, 0.0791, 0.2747]], "relaxed_in": "r²SCAN+rVV10", "starting_structure": "a measured one from the Crystallography Open Database"}, "values": {"gap_slope_with_pressure_meV_per_GPa": -97.9, "gap_slope_with_log_volume_eV": 1.02, "least_direct_gap_slope_with_log_volume_eV": 0.98, "hydrostatic_bulk_modulus_GPa": 10.4}, "ground_state": {"method": "r²SCAN+rVV10", "program": "dft", "energy_above_hull_meV_per_atom": 176, "band_gap_eV": 4.1, "magnetic_order": "none"}, "notes_on_the_results": {"notes": ["With 2% less and more volume (steps of 0.02 in ln V), and the shape and atoms relaxed, the pressure changes by +0.23 and −0.19 GPa, which is a bulk modulus of 10.4 GPa. Each 1% of volume changes a by 0.12%, b by 0.43% and c by 0.41%, and the angles too.", "The r²SCAN+rVV10 gap changes by −20 meV when squeezed and by +20 meV when stretched, so dE/d ln V is 1.02 eV and dE/dP is −97.9 meV per GPa.", "The least direct gap changes by −20 meV when squeezed and by +20 meV when stretched, so its dE/d ln V is 0.98 eV and its dE/dP is −94.4 meV per GPa.", "A slope of under 1 eV in the volume is within the method's error, so even its sign is unsure."]}, "run_times": {"this_property": ["r²SCAN+rVV10 relaxation in a fixed cell, 9 runs (70 atoms, 64 k-points): from 44 s (1 step) to 5.0 min (11 steps) on 16 vCPUs (Intel Xeon), summing to 23 min.", "r²SCAN+rVV10 single point with band energies, 3 runs (70 atoms, 15 k-points, bands at 33 k-points): 16 to 37 s each on 16 vCPUs, summing to 89 s.", "Together these used 6.5 vCPU-hours."]}}